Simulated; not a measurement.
{"formula": "Sc2Te3", "space_group": "P2_1/m", "property": "relaxed structure and formation energy", "method": {"name": "r²SCAN+rVV10", "program": "dft", "known_error": "On compounds with a large volume per atom in our tests, it missed measured formation enthalpies by 0.06 eV per atom and volumes by 1.7% on average. Its competing phases and elements may have used any of our builds. Put on one zero, their energies agreed within 0.13 meV per atom in nine of ten, but about one magnetic run in fifty ended in another state."}, "notes": ["A learned potential took the relaxation's first steps, and DFT finished it. No distortion of lower symmetry was looked for, except any that an order of spins or orbitals brings, so the crystal may be unstable against one.", "The values with spin–orbit coupling rest on a further run, with no atom moved. All the others leave it out.", "The hull is built from a list of measured and predicted phases of these elements, in the same method. Most of those were relaxed by a learned potential and then loosely by DFT, which in a few left the potential's cell as it was.", "In our tests the cohesive energies of 22 transition metals missed by 0.4 eV per atom on average, and a compound carries its elements' errors in proportion.", "A label such as Sc1 counts that element's sites, in the structure's order.", "The formation energy is relative to hcp Sc (ferromagnetic in r²SCAN+rVV10, unlike the real metal; the moments lower that metal by about 40 meV per Sc atom) and trigonal Te.", "Its two gaps alone don't show whether spin–orbit coupling has inverted the bands.", "With spin–orbit coupling a gap in r²SCAN+rVV10 is usually too narrow, unless the bands are inverted, so it needn't be nearer the real one than the gap without."], "caution": "Some of these results are doubtful; see the notes after them.", "structure": {"cell": {"a": 7.201, "b": 4.113, "c": 10.368, "beta": 102.78}, "sites": [["Sc", "2e", 0.1324, 0.25, 0.1464], ["Sc", "2e", 0.2701, 0.25, 0.5102], ["Te", "2e", 0.5217, 0.25, 0.3256], ["Te", "2e", 0.748, 0.25, 0.0043], ["Te", "2e", 0.9657, 0.25, 0.6608]], "relaxed_in": "r²SCAN+rVV10", "before_relaxation": {"source": "a calculated one from the Alexandria database", "space_group": "P2_1/m", "cell": {"a": 7.266, "b": 4.135, "c": 10.455, "beta": 103.17}, "sites": [["Sc", "2e", 0.13, 0.25, 0.1473], ["Sc", "2e", 0.2705, 0.25, 0.5091], ["Te", "2e", 0.5205, 0.25, 0.3261], ["Te", "2e", 0.7483, 0.25, 0.0013], ["Te", "2e", 0.9678, 0.25, 0.6606]]}}, "values": {"formation_energy_eV_per_atom": -1.427, "energy_above_hull_meV_per_atom": 15, "cohesive_energy_eV_per_atom": 4.61, "band_gap_eV": 0.46, "gap_is_direct": false, "least_direct_gap_eV": 0.57, "density_g_per_cm3": 5.24, "volume_Å3_per_atom": 29.95, "magnetic_order": "none", "formation_energy_with_spin_orbit_eV_per_atom": -1.418, "band_gap_with_spin_orbit_eV": 0.19, "least_direct_gap_with_spin_orbit_eV": 0.33, "dimensions_of_bonding": 3, "is_polar": false, "nearest_neighbours_Å": {"Sc–Te": 2.83}, "neighbours": {"Sc1": "6 Te (3 at 2.83, 1 at 3.00 and 2 at 3.06 Å) and 1 Sc at 3.68 Å [ScTe₆ octahedron, angles 85 to 95°]", "Sc2": "6 Te at 2.87 to 2.99 Å and 1 Sc at 3.68 Å [ScTe₆ octahedron, angles 86 to 94°]", "Te1": "4 Sc (2 at 2.87, 1 at 2.91 and 1 at 3.00 Å)", "Te2": "3 Sc at 2.83 Å", "Te3": "5 Sc (1 at 2.96, 2 at 2.99 and 2 at 3.06 Å)"}, "lowest_mixture_of_other_formulas": [{"formula": "Sc5Te8", "space_group": "C2/m", "share_of_atoms": 0.65, "formation_energy_eV_per_atom": -1.357, "structure_is_from": "Alexandria"}, {"formula": "Sc3Te4", "space_group": "Pbam", "share_of_atoms": 0.35, "formation_energy_eV_per_atom": -1.455, "structure_is_by_analogy": true}], "energy_above_that_mixture_meV_per_atom": -35}, "measured": ["Measured on Sc2Te3 (phase not stated): cohesive energy 4.38 eV per atom (heats of formation).", "Measured on Sc2Te3 (phase not stated): density 5.29 g/cm³.", "Measured on Sc2Te3 (hexagonal): density 5.29 g/cm³ (298 K).", "Measured on Sc2Te3 (Fddd): volume 29.41 Å³/atom (298 K, diffraction)."], "notes_on_the_results": {"notes": ["With a gap as narrow as this crystal's, r²SCAN+rVV10 can put the wrong valley lowest, as it does in Ge.", "Through its 6 Te, Sc1 shares a face with 1 Sc, edges with 4 Sc, and corners with 6 Sc (Sc–Te–Sc 131 to 132°). Through its 6 Te, Sc2 shares a face with 1 Sc, edges with 6 Sc, and corners with 6 Sc (Sc–Te–Sc 131 to 132°).", "The crystal lies 15 meV per atom above another structure of this formula, a measured one (COD 9008008) in space group Fddd. That structure has a formation energy of −1.442 eV per atom and 29.8 Å³ per atom, and is listed with 20 atoms in its primitive cell. On its own mesh of k-points, that structure's gap is 0.2 eV in r²SCAN+rVV10 (a full calculation, which looks between those k-points, may find it up to 1 eV narrower, or closed).", "No moments survive from a start with parallel spins.", "The band gap is indirect, from Γ to the zone-boundary point k = (0.5, 0.5, −0.5). The least direct gap lies at Γ. Here k is in the reciprocal axes of the conventional cell.", "In r²SCAN+rVV10, a gap as narrow as this crystal's is often half the real one, or less."]}, "run_times": {"relaxation_and_ground_state": ["The learned potential PET-MAD, first guess at the structure, which DFT may not use (10 atoms): 16 s on 4 vCPUs (AMD EPYC).", "r²SCAN+rVV10 single point, 3 runs (10 atoms): from 10 s (36 k-points) to 20 s (120 k-points) on 4 vCPUs (AMD EPYC), summing to 48 s.", "r²SCAN+rVV10 single point (10 atoms, 144 k-points): 8 s on 16 vCPUs (AMD EPYC).", "r²SCAN+rVV10 relaxation (10 atoms, 60 k-points, 6 steps): 10 s on 16 vCPUs (AMD EPYC).", "r²SCAN+rVV10 single point with band energies, 2 runs (10 atoms, 80 k-points): 8 s (bands at 27 k-points) and 15 s (bands at 151 k-points) on 16 vCPUs (AMD EPYC).", "r²SCAN+rVV10+SOC single point with band energies, 2 runs (10 atoms, 36 k-points): 11 s (bands at 12 k-points) and 16 s (with a search for the band edges over many further k-points) on 16 vCPUs (AMD EPYC).", "Together these used 22 vCPU-minutes."]}}